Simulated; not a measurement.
{"formula": "VPt3", "space_group": "I4/mmm", "property": "plasma frequency and Fermi velocity", "method": {"name": "r²SCAN", "program": "The DFT code and BoltzTraP2 26.3.1", "known_error": "In our tests on 28 metals, its plasma frequencies missed the measured ones by 13% in the median and were mostly too high, most of all in the magnets Fe and FeSn, at 1.7 and 2.6 times the measured."}, "notes": ["BoltzTraP2 interpolated the bands from 2035 irreducible k-points. The sums over the Fermi surface are at 300 K, without spin–orbit coupling. The plasma frequency is Drude's, unscreened. All electrons are taken to have one mean free path λ, which isn't calculated. Correlations that make electrons heavier are left out.", "These are the figures of the magnetic order that is given, and can change much with that order.", "The remaining notes are on the crystal's structure and ground state.", "r²SCAN can give a metal moments that are too large, or that the real one lacks, and can choose the wrong order."], "structure": {"cell": {"a": 3.861, "c": 7.904}, "sites": [["V", "2a", 0, 0, 0], ["Pt", "2b", 0, 0, 0.5], ["Pt", "4d", 0, 0.5, 0.25]], "relaxed_in": "r²SCAN", "starting_structure": "a measured one from the Crystallography Open Database"}, "values": {"plasma_frequency_eV": 4.54, "rms_fermi_velocity_1e5_m_per_s": 3.93, "resistivity_times_mean_free_path_1e-16_ohm_m2": 10.2, "lowest_plasma_frequency_eV": 3.95, "highest_plasma_frequency_eV": 4.81, "resistivity_times_mean_free_path_along_best_axis_1e-16_ohm_m2": 9.09, "resistivity_times_mean_free_path_along_worst_axis_1e-16_ohm_m2": 13.6}, "ground_state": {"method": "r²SCAN", "program": "dft", "energy_above_hull_meV_per_atom": 0, "magnetic_order": "antiferromagnetic"}, "notes_on_the_results": {"notes": ["The plasma frequency is 4.81 eV in the ab plane and 3.95 along c, with a root mean square of 4.54.", "The resistivity times λ is 9.09 × 10⁻¹⁶ Ω m² in the ab plane and 13.6 along c, with a harmonic mean of 10.2."]}, "run_times": {"this_property": ["r²SCAN single point with band energies, 10 runs (8 atoms, 1,728 k-points, spin-polarised): from 45 s (bands at 108 k-points) to 75 s (bands at 679 k-points) on 16 vCPUs, summing to 9.5 min.", "BoltzTraP2, band interpolation and Boltzmann transport, 4 runs (8 atoms, 16 bands): from 7 s (108 irreducible k-points) to 28 s (2,035 irreducible k-points) on 4 vCPUs (Intel Xeon), summing to 59 s.", "Together these used 2.6 vCPU-hours."]}}